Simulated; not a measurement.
{"film": "amorphous InGaZnO₄ (cooled at 3 K/ps)", "defect": "an oxygen vacancy", "series": "Oxygen vacancies in amorphous InGaZnO₄ (cooled at 3 K/ps), from site to site", "method": "Plane-wave PAW DFT in our DFT code, at the one k-point (¼, ¼, ¼) and at the film's own fixed lattice. r²SCAN found the structures, with the middle of a smooth cutoff at 330 eV in the searches and then at 540 eV. HSE06, DD-PBE0 and HISS are single points at those structures, at 510 eV. DD-PBE0 has 1/ε∞ = 0.275 of exact exchange, by the film's calculated ε∞, and HISS is a double range-separated hybrid. An even number of electrons was relaxed without spin, and then tested for a lower magnetic state in r²SCAN, but in the hybrids only at saddles with a narrow gap. \"HSE06, relaxed\" is no single point, but has each structure converged again in HSE06. At each charge DFT relaxed starting structures about the site, and for a full shell that stayed there a learned potential proposed more. The lowest form at the site was taken, which needn't be the lowest in the cell. Where hops were searched, it then settled, step by step, into any lower minimum that it reaches with its electrons kept, either over less than 0.2 eV or, if that minimum is no hop away, by a way no higher than its lowest hop. Values are for the settled form unless they say otherwise. A vacancy lies at that O site of the perfect film which is left over when all O are matched to those by the least movement, so it can move while trapped electrons stay on some of the same metals. An ionised one often settles at another site, and its main level then includes that move. Annealing, which wasn't done, would let an ionised one find lower sites and the glass close up further about it, and so raise its levels. A formation energy has the Fermi level at the conduction edge, counts O from ½O₂ and H from ½H₂ at rest, and has Kumagai and Oba's correction for a charge's images. A level (q/q′) is the Fermi level at which those charges tie. Levels are counted from the same method's conduction edge in the perfect cell, with its atoms at rest, so a negative one is in the gap and a positive one in the band. That edge is at Γ, from a 2×2×2 mesh. Electrons that spread over more than a quarter of the atoms are the band's, and give no value. Atoms' shares and charges, lengths and harmonic wavenumbers are r²SCAN's. A free energy adds the ideal gas and three modes for each atom that comes or goes, and no other change in the film's vibrations or edges. To see whether the glass itself had relaxed, each full shell's form was undone, with any missing O put back in the best of up to 25 holes. A form one hop away wasn't, and may include such a gain. It's the end of one of the lowest few hops, and others may end lower. In, Ga and Zn count as bonded to O within 2.65, 2.35 and 2.5 Å, and to H within 2.45, 2.2 and 2.25. A bond to O is broken or made if it passes that by 0.15 Å on both sides. Coordinates are in Å from the O, the vacant site, the H or the middle of two H.", "film's_making": "The film is modelled by 8 cubic, periodic and stoichiometric cells of 168 atoms, with no surface and no hydrogen of their own. A learned potential cooled each from a melt, at 3 K/ps from 1,900 to 700 K, at no pressure. r²SCAN relaxed the cells to zero pressure, though a cube keeps a shear stress of about 1 GPa, and aged them: it put a vacancy (neutral, and +2) or a proton at each O, or a hydride beside each metal atom, relaxed, undid that and relaxed again, and kept any form that was over 0.04 eV lower with no O–O or metal–metal bond. A wider search can still find lower ones. A sputtered or ALD film isn't made so, and its structure may differ.", "known_errors": "At 34 sites r²SCAN's search was repeated with twice the effort and another seed. Of their 60 forms, 49 kept their energy within 0.05 eV. Seven came out lower, by up to 0.4 eV (about 30% of r²SCAN's gap), and four higher, by up to 0.75. Forms in five compositions were relaxed again in cells eight times as large, in r²SCAN at the lower cutoff and with no new search. Some bare vacancies then gave their electrons to the band, and fell by 0.4 to 1.5 eV (30% of r²SCAN's gap or more), so the small cell can hold forms that a film wouldn't. They were all three neutral ones whose filled level lay within 0.3 eV of the conduction edge, three of 13 from there to 0.7, and seven of nine at +1 within 0.6, but none of 13 deeper forms. With electrons kept at the defect, 39 levels moved by 0.05 eV (root mean square; 4% of that gap), and 81 formation energies by 0.06, but 20 others, in which more than five atoms move over 0.5 Å, by 0.18 (15%). At the same structures, 16 r²SCAN levels differed in VASP by 0.04 eV, and 40 formation energies by 0.07 (root mean squares; 3 and 5% of the gap). From each method's conduction edge, 29 levels lay on average 0.57 eV higher in r²SCAN than in the RPA with G₀W₀'s edge, and 0.40 higher in HSE06 (19 and 14% of G₀W₀'s gap). DD-PBE0's and HISS's differed from the RPA's by 2 and 5% of it (root mean squares), though their gaps are 17% wider. Where the ionised vacancy barely stays at its site, how far it settles depends on the search. ", "lab_check": "We found no measured thermodynamic level or formation energy of this defect in an amorphous film, so those and their trends with composition are unchecked. In crystalline ZnO, each method makes the vacancy deep, with no stable +1 charge, as is observed. Its filled level's depth there was 32% (1.0 eV) less than its absorption peak's energy in HSE06, which misses our bar of 0.8 eV, and 9 to 11% less in DD-PBE0 and HISS. With no bar set, 53 neutral vacancies' filled levels in amorphous InGaZnO₄ were compared with the mean optical depths of states in two sorts of transistor, which were put down to vacancies only by comparison with DFT. On average HSE06's were 17 and 31% too shallow, DD-PBE0's 36 and 13% too deep, and HISS's within 15%. HSE06's gap of amorphous InGaZnO₄ is 21% under measured ones, and DD-PBE0's and HISS's are 8 to 9% over.", "cell": {"atoms": "In24 Ga24 Zn24 O96", "side_Å": 12.85, "film's_density_g/cm³": 5.88}, "site": "cell 3, site 85 (Ga2Zn2), an O that was chosen at random, apart from its cell's others", "that_O_in_the_perfect_film": {"its_metals_(and_how_many_O_each_has)": "Ga at 1.89 Å (4 O), Zn at 1.98 Å (4 O), Zn at 2.03 Å (4 O), Ga at 2.13 Å (5 O)", "Bader_charge_e": -1.32, "electron's_potential_energy_over_the_mean_at_O_eV": -0.12, "atoms_within_3.5_Å_xyz": "O 0.00 0.00 0.00; Ga 0.08 -1.86 0.34; Zn 1.38 1.08 -0.93; Zn -1.18 0.31 -1.63; Ga -1.05 0.21 1.85; O -1.21 -1.68 1.66; O -2.82 0.21 -0.63; O 1.81 -2.03 1.07; O 0.34 1.26 -2.62; O -1.86 1.83 1.36; O 0.41 0.39 3.04; O -0.11 -2.89 -1.12; O 3.12 0.08 -0.84"}, "cell's_gap_eV": {"r²SCAN": 1.47, "HSE06": 2.58, "DD-PBE0": 3.52, "HISS": 3.5, "HSE06, relaxed": 2.67}, "calculated_static_permittivity_in_the_correction": 12.8, "charges": [{"charge": "+2", "starting_structures": "28, of which 2 went to another place or bonding", "has_settled_at_another_O_site": {"its_metals_(and_how_many_O_each_has)": "Ga at 1.90 Å (5 O), Zn at 1.98 Å (5 O), Zn at 2.07 Å (5 O), Ga at 2.18 Å (5 O)", "Bader_charge_e": -1.33, "electron's_potential_energy_over_the_mean_at_O_eV": 0.76}, "from_the_chosen_site_Å": 6.27, "film's_change": {"furthest_move": "O by 3.15 Å", "move_over_0.5_Å": "6 O and 1 Zn", "bonds_broken": "2 In–O, 2 Ga–O and 4 Zn–O", "bonds_made": "2 In–O, 3 Ga–O and 4 Zn–O"}, "atoms_within_3.5_Å_xyz": "O 0.47 1.11 1.64; Ga 1.49 1.45 0.18; Zn -0.54 0.13 -2.09; O 1.19 1.05 -1.58; Zn -0.17 -2.28 -0.28; Ga 0.28 -0.58 2.35; O 0.90 -1.98 1.31; O -1.61 -1.41 -1.39; O -1.56 -0.48 2.36; O 3.07 0.47 0.27; O 1.51 -2.40 -1.31; O -1.20 2.00 -2.29; In -1.74 1.61 2.46", "formation_energy_eV": {"r²SCAN": 2.19, "HSE06": 2.4, "DD-PBE0": 3.25, "HISS": 3.48, "HSE06, relaxed": 2.41}, "of_which_the_images'_correction_in_r²SCAN_eV": 0.45, "formation_energy_at_the_chosen_site,_before_it_settles_eV": {"r²SCAN": 2.7, "HSE06": 2.95, "DD-PBE0": 3.79, "HISS": 3.93, "HSE06, relaxed": 3.01}}, {"charge": "+1", "starting_structures": "5, of which 4 gave electrons to the conduction band", "trapped_electrons": {"of_the_highest_filled_level": "Ga with 3 O has 26% (and gains 0.46 e), Zn with 3 O has 14% (and gains 0.17 e), Zn with 3 O has 6% (and gains 0.09 e)", "closest_of_those_metals": "Zn–Zn at 2.90 Å, against 2.76 in the perfect film"}, "film's_change": {"furthest_move": "O by 0.61 Å", "move_over_0.5_Å": "1 O and 1 In", "bonds_broken": "1 Ga–O", "bonds_made": "1 Zn–O"}, "trapped_electrons'_Kohn–Sham_level_eV": {"r²SCAN": -0.76, "HSE06": -1.37, "DD-PBE0": -2.24, "HISS": -1.98, "HSE06, relaxed": -1.33}, "formation_energy_eV": {"r²SCAN": 4.42, "HSE06": 4.51, "DD-PBE0": 4.95, "HISS": 5.2, "HSE06, relaxed": 4.53}, "of_which_the_images'_correction_in_r²SCAN_eV": 0.09}, {"charge": "0", "starting_structures": "35, of which 8 gave electrons to the conduction band", "trapped_electrons": {"of_the_highest_filled_level": "Ga with 3 O has 19% (and gains 0.71 e), Zn with 3 O has 13% (and gains 0.33 e), Zn with 3 O has 10% (and gains 0.20 e)", "closest_of_those_metals": "Ga–Zn at 2.55 Å, against 3.18 in the perfect film"}, "film's_change": {"furthest_move": "In by 0.56 Å", "move_over_0.5_Å": "1 In and 1 O", "bonds_broken": "1 Ga–O", "bonds_made": "2 Zn–O"}, "atoms_within_3.5_Å_xyz": "Ga 0.10 -1.53 0.09; Zn -1.05 0.13 -1.46; Zn 1.36 0.96 -0.99; Ga -1.15 0.30 2.14; O -1.57 1.64 0.97; O -1.28 -1.47 1.52; O 1.75 -1.88 1.03; O 0.32 1.26 -2.62; O -2.89 0.14 -0.76; O -0.14 -2.99 -1.00; O 0.39 0.36 3.15; O 3.14 0.06 -0.85; O 2.04 2.71 -0.40", "trapped_electrons'_Kohn–Sham_level_eV": {"r²SCAN": -0.9, "HSE06": -1.58, "DD-PBE0": -2.44, "HISS": -2.16, "HSE06, relaxed": -1.61}, "formation_energy_eV": {"r²SCAN": 3.97, "HSE06": 3.8, "DD-PBE0": 3.84, "HISS": 4.16, "HSE06, relaxed": 3.79}}], "level_(+2/0)_from_the_conduction_edge_eV": {"r²SCAN": 0.89, "HSE06": 0.7, "DD-PBE0": 0.3, "HISS": 0.34, "HSE06, relaxed": 0.69}, "stable_charge_at_the_conduction_edge,_before_any_hop": {"r²SCAN": "+2", "HSE06": "+2", "DD-PBE0": "+2", "HISS": "+2", "HSE06, relaxed": "+2"}, "those_methods_agree_on_it": true, "levels_with_every_charge_at_the_chosen_site_eV": {"(+2/0)": {"r²SCAN": 0.64, "HSE06": 0.42, "DD-PBE0": 0.03, "HISS": 0.11, "HSE06, relaxed": 0.39}, "(+2/+1)": {"r²SCAN": 1.72, "HSE06": 1.55, "DD-PBE0": 1.16, "HISS": 1.27, "HSE06, relaxed": 1.52}, "(+1/0)": {"r²SCAN": -0.45, "HSE06": -0.71, "DD-PBE0": -1.11, "HISS": -1.05, "HSE06, relaxed": -0.74}}, "correlation_energy_U_there,_the_second_electron's_level_less_the_first's_eV": {"r²SCAN": -2.17, "HSE06": -2.26, "DD-PBE0": -2.27, "HISS": -2.32, "HSE06, relaxed": -2.26}, "note_on_the_runs": "A run of rough relaxations has up to four, with the time of all and the steps of the longest.", "run_times": ["rough r²SCAN relaxations of a search, in our DFT code, 29 runs (167 to 168 atoms): 49 to 649 s each on 8 vCPUs (AMD EPYC, Intel Xeon).", "relaxations with a learned potential, and not DFT, 2 runs (167 atoms): 3 to 4 s each on one shared H100.", "r²SCAN relaxation and single point, in our DFT code, 5 runs (167 to 168 atoms): 168 to 582 s each on 8 vCPUs (AMD EPYC, Intel Xeon).", "single points in HSE06, DD-PBE0, HISS, with the search for lower states, in our DFT code (167 atoms): 49 s on one H100.", "HSE06 relaxation and single point, in our DFT code (167 atoms): 30 s on one H100.", "rough r²SCAN relaxations of a search, in our DFT code, 9 runs (167 to 168 atoms): 166 to 1,340 s each on 4 vCPUs (AMD EPYC, Intel Xeon).", "single points in HSE06, DD-PBE0, HISS, with the search for lower states, in our DFT code, 4 runs (167 to 168 atoms): 37 to 143 s each on one H200.", "HSE06 relaxation and single point, in our DFT code, 4 runs (167 to 168 atoms): 22 to 56 s each on one H200.", "the molecule O₂ in each method, in our DFT code (2 atoms): 256 s on 8 vCPUs (AMD EPYC).", "r²SCAN force constants by finite differences, in our DFT code (168 atoms): 249 s on 8 vCPUs (AMD EPYC).", "single points in r²SCAN, HSE06, DD-PBE0, HISS, with the search for lower states, in our DFT code (168 atoms): 117 s on one H200.", "single points in HSE06, with the search for lower states, in our DFT code (168 atoms): 40 s on one H200."]}